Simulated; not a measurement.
{"formula": "Mg2NiNb2O8", "space_group": "C2/c", "property": "lattice thermal conductivity", "of": {"temperature_K": 300}, "method": {"name": "the phonons' Boltzmann equation with three-phonon, four-phonon and isotope scattering but none by spins, and wave-like tunnelling between branches, on forces from r²SCAN+U", "program": "The DFT code, phono3py 4.13 and FourPhonon 1.3, with our own scripts for the force constants", "known_error": "In our test of r²SCAN near 300 K on 44 crystals that are bonded in three dimensions, it lay typically 13% above single crystals' measured values and 50% above polycrystals', and one in ten was off by a factor of 2. None of those was a metal or a magnet, or held hydrogen."}, "notes": ["The crystal is taken as perfectly ordered, and any mixing of its elements on one kind of site, as in a solid solution, would usually lower the conductivity, and greatly if their masses differ widely.", "The conductivity is a mean over directions, for the perfect lattice as it is at 0 K, whether or not that survives to this temperature.", "The force constants were fitted to the forces in 70 randomly displaced supercells, with Born charges found by perturbation theory with PBEsol+U, on the crystal as relaxed in that, with a U of 6.2 eV on Ni.", "The forces are those of the ferromagnetic state that was calculated, at 0 K. Heat that the spins carry is left out, and so is their scattering of phonons. That scattering would lower the lattice's part, above all where the spins are disordered. In our test at 300 K, MnF₂, MnO and MnTe, and NiO and Fe₂O₃ with a U, came out at 0.7 to 1.4 times their measured conductivities, but Cr₂O₃ at 3.4 times.", "The strongest bonds set the cubic forces' share, which says little of a loosely held atom.", "The carriers' medians are weighted by the heat that each mode carries, and that of the free path needn't be the product of the other two. These medians follow whichever modes still carry the heat, so more scattering can raise them.", "Branches are counted from the lowest at each wavevector.", "The phonons' mesh has 210 wavevectors, and a listed mode's share of the heat is that of all its equivalent wavevectors together. The modes nearest Γ also stand for the longer waves that the mesh misses, so their shares, and those of the lowest frequencies, depend on the mesh.", "Tunnelling between branches is in the conductivity, and is left out of the shares of the heat and of the medians.", "An element's sites are numbered in the order in which the structure lists them.", "The heat capacity and the diffusivity too are the vibrations' alone.", "Wavevectors q are in the reciprocal axes of the conventional cell.", "The remaining notes are on the crystal's structure and ground state.", "In our tests on oxides of divalent Mn or Ni, the gap in r²SCAN with a U was mostly too narrow, by up to 1.8 eV.", "r²SCAN+U can choose the wrong magnetic order, or give one to a crystal that really has none."], "caution": "The crystal's structure or ground state is in some doubt; see the notes after the results.", "structure": {"cell": {"a": 18.766, "b": 5.921, "c": 5.117, "beta": 90.69}, "sites": [["Mg", "8f", 0.2292, 0.1409, 0.253], ["Ni", "4e", 0, 0.1454, 0.25], ["Nb", "8f", 0.1141, 0.3297, 0.7551], ["O", "8f", 0.0581, 0.121, 0.9155], ["O", "8f", 0.0692, 0.3878, 0.4162], ["O", "8f", 0.1868, 0.3964, 0.0415], ["O", "8f", 0.19, 0.145, 0.6142]], "relaxed_in": "r²SCAN+U (U = 2.4 eV on Ni)", "starting_structure": "a calculated one from the Materials Project"}, "values": {"conductivity_W_per_m_K": 5.9, "conductivity_by_axis_W_per_m_K": {"a": 5.3, "b": 5.5, "c": 6.9}, "principal_conductivities_W_per_m_K": [5.1, 5.5, 7.1], "isotopically_pure_conductivity_W_per_m_K": 5.9, "conductivity_in_100_nm_grains_W_per_m_K": 4.2, "conductivity_by_axis_within_one_100_nm_grain_W_per_m_K": {"a": 3.3, "b": 4.2, "c": 5.1}, "frequency_below_which_heat_is_carried_in_100_nm_grains_cm-1": {"50%": 90, "90%": 307}, "percent_of_heat_by_the_lowest_three_branches_in_100_nm_grains": 59, "lattice_thermal_diffusivity_mm2_per_s": 2.1, "isochoric_heat_capacity_MJ_per_m3_K": 2.82, "heat_carriers": {"median_free_path_nm": 34, "median_speed_km_per_s": 3.3, "median_lifetime_ps": 9.1, "percent_of_heat_capacity_that_carries_half_the_heat": 0.72}, "frequency_below_which_heat_is_carried_cm-1": {"50%": 70, "90%": 236}, "percent_of_heat_by_frequency_cm-1": {"0 to 50": 31, "50 to 100": 39, "100 to 150": 13, "150 to 200": 5, "200 to 250": 3, "250 to 300": 2, "300 to 350": 2, "350 to 400": 1, "over 400": 4}, "percent_of_heat_by_branch": {"1": 26, "2": 26, "3": 19, "4": 4, "5": 4, "6": 2, "7 to 78": 19}, "modes_that_carry_the_most_heat": [{"branch": 3, "at": "q = (1/3, 0, 0)", "equivalent_wavevectors": 2, "frequency_cm-1": 42, "speed_km_per_s": 7.0, "lifetime_ps": 46, "percent_of_heat": 6.0}, {"branch": 1, "at": "q = (1/3, 0, 0)", "equivalent_wavevectors": 2, "frequency_cm-1": 20, "speed_km_per_s": 3.6, "lifetime_ps": 93, "percent_of_heat": 3.1}, {"branch": 3, "at": "q = (0, 0, 1/7)", "equivalent_wavevectors": 2, "frequency_cm-1": 69, "speed_km_per_s": 7.0, "lifetime_ps": 11, "percent_of_heat": 2.8}, {"branch": 2, "at": "q = (0, 0, 1/7)", "equivalent_wavevectors": 2, "frequency_cm-1": 38, "speed_km_per_s": 3.9, "lifetime_ps": 33, "percent_of_heat": 2.6}, {"branch": 1, "at": "q = (1/3, 0, −1/7)", "equivalent_wavevectors": 2, "frequency_cm-1": 40, "speed_km_per_s": 3.5, "lifetime_ps": 46, "percent_of_heat": 2.4}, {"branch": 2, "at": "q = (1/3, 1/5, 0)", "equivalent_wavevectors": 4, "frequency_cm-1": 48, "speed_km_per_s": 3.6, "lifetime_ps": 18, "percent_of_heat": 2.3}, {"branch": 1, "at": "q = (0, 0, 1/7)", "equivalent_wavevectors": 2, "frequency_cm-1": 31, "speed_km_per_s": 3.4, "lifetime_ps": 39, "percent_of_heat": 2.2}, {"branch": 1, "at": "q = (1/3, 1/5, 0)", "equivalent_wavevectors": 4, "frequency_cm-1": 46, "speed_km_per_s": 3.4, "lifetime_ps": 19, "percent_of_heat": 2.1}], "heat_capacity_weighted_anharmonic_linewidth_percent_of_frequency": 1.7, "cubic_forces_at_classical_thermal_displacements_percent_of_harmonic": 14, "four_phonon_percent_of_heat_carrying_phonons_scattering": 6, "tunnelling_percent_of_conductivity": 10}, "ground_state": {"method": "r²SCAN+U", "program": "dft", "energy_above_hull_meV_per_atom": 26, "magnetic_order": "ferromagnetic", "kind_of_order_is_decided_in_this_method": false}, "notes_on_the_results": {"notes": ["The direction of the lowest principal value lies 16° from the normal to b and c.", "The conductivity would be 6% higher without four-phonon scattering, and unchanged in the relaxation-time approximation.", "Our own correction for the longest sound waves, which phono3py's mesh samples poorly, gives 13% of the conductivity.", "The grains' walls are taken to scatter every phonon. The conductivity in grains includes 0.61 W/(m K) of tunnelling, which was calculated again with the walls' scattering added to the modes' widths. The values by axis within one grain include tunnelling.", "Tunnelling isn't calculated again for the mean values without four-phonon scattering and with one isotope of each element, but is held at 0.61 W/(m K).", "By the fitted force constants, the lowest optical mode at Γ is 108 cm⁻¹, with 48% of its kinetic energy on Nb, 27% on Mg, 13% on Ni and 12% on O; and the lowest mode of the waves that double the cell, at the zone-boundary point q = (1, 0, 0), is 54 cm⁻¹, moving the atoms mostly along c, with 49% of its kinetic energy on Nb, 25% on O (13% on O1) and 24% on Ni. A mode can be low because its atoms are heavy, so these shares needn't show which atom is held most loosely.", "A separate calculation of its harmonic spectrum, by frozen waves, found no imaginary mode at its own wavevectors.", "The remaining notes are on the crystal's structure and ground state.", "The magnetic order is undecided, since the lowest states are too close to rank with confidence."]}, "run_times": {"this_property": ["Drawing of randomly displaced supercells: 3 s on 4 vCPUs (Intel Xeon).", "r²SCAN+U single point, 52 runs (spin-polarised): from 30 s (78 atoms, 4 k-points) to 5.0 min (78 atoms, 12 k-points) on 4 vCPUs, summing to 1.7 h.", "r²SCAN+U single point, 4 runs (spin-polarised): from 3 s (78 atoms, 2×2×2 k-mesh) to 5 s (130 atoms, 4 k-points) on one H100 GPU, summing to 16 s.", "r²SCAN+U single point, 18 runs (spin-polarised): from 18 s (78 atoms, 4 k-points) to 76 s (130 atoms, 4 k-points) on 16 vCPUs, summing to 11 min.", "PBEsol+U single point, 2 runs (26 atoms, spin-polarised): 11 s (36 k-points) and 31 s (128 k-points) on 4 vCPUs (AMD EPYC 9R45).", "PBEsol+U relaxation (26 atoms, 36 k-points, spin-polarised, 6 steps): 34 s on 4 vCPUs (Intel Xeon 6975P-C).", "PBEsol+U single point with band energies, 3 runs (26 atoms, 128 k-points, spin-polarised): from 47 s (bands at 20 k-points) to 2.1 min (bands at 61 k-points) on 4 vCPUs (Intel Xeon), summing to 4.8 min.", "PBEsol+U DFPT permittivity and Born charges with their ground state (26 atoms, 36 k-points, 192-point k-mesh for the field's response in a reduced basis, spin-polarised): 2.7 min on 32 vCPUs (AMD EPYC).", "phono3py and FourPhonon, phonon Boltzmann transport with three-phonon scattering and randomly sampled four-phonon processes, after a fit of force constants to given forces (26 atoms, 210 three-phonon q-points): 8.8 min on 16 vCPUs (AMD EPYC).", "Together these used 14 vCPU-hours and 16 s of an H100."]}}